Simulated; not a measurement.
{"formula": "CsNa2LaCl6", "space_group": "R3", "property": "band gap", "method": {"name": "HSE06, without phonons or spin–orbit coupling, but for the values that name the coupling", "program": "dft"}, "notes": ["HSE06's band edges were sought on its k-mesh, at points where the ground state's bands lie at or near their edges, and where its own levels pointed to a narrower gap. So a place that symmetry doesn't fix is usually taken from those bands, and is only rough.", "The change that spin–orbit coupling makes to the gap is from HSE06 made self-consistent with it.", "Coordinates of k are in the reciprocal axes of the conventional cell."], "structure": {"cell": {"a": 7.27, "c": 19.415}, "sites": [["Cs", "3a", 0, 0, 0], ["Na", "3a", 0, 0, 0.2224], ["Na", "3a", 0, 0, 0.7378], ["La", "3a", 0, 0, 0.5387], ["Cl", "9b", 0.0167, 0.3343, 0.8101], ["Cl", "9b", 0.1281, 0.7814, 0.3043]], "relaxed_in": "r²SCAN+rVV10", "starting_structure": "a calculated one from the Alexandria database"}, "values": {"band_gap_eV": 6.57, "gap_type": "indirect, but nearly direct", "valence_top_at": "near k = (0, 0.33, 0.67)", "conduction_bottom_at": "zone-boundary point k = (0.5, 0, 0.5)", "least_direct_gap_eV": 6.6, "least_direct_gap_at": "zone-boundary point k = (0.5, 0, 0.5)", "band_gap_with_spin_orbit_eV": 6.52, "gap_type_with_spin_orbit": "indirect", "valence_top_with_spin_orbit_at": "Γ", "conduction_bottom_with_spin_orbit_at": "near k = (0.2, 0.2, 0)", "least_direct_gap_with_spin_orbit_eV": 6.55}, "ground_state": {"method": "r²SCAN+rVV10", "program": "dft", "energy_above_hull_meV_per_atom": 61, "band_gap_eV": 4.98, "magnetic_order": "none"}, "notes_on_the_results": {"on_the_method": {"known_error": "In our tests on 19 halides to which it gave over 6 eV, HSE06 was 2 eV narrower than the measured gap on average."}}, "run_times": {"this_property": ["HSE06 single point with band energies (10 atoms, 25 k-points, bands at 5 k-points): 23 s on 16 vCPUs (Intel Xeon).", "r²SCAN+SOC single point with band energies (10 atoms, 25 k-points, with a search for the band edges over many further k-points): 10 s on 16 vCPUs (Intel Xeon).", "HSE06+SOC single point with band energies (10 atoms, 25 k-points, bands at 3 k-points): 4.2 min on 16 vCPUs (Intel Xeon).", "r²SCAN single point, 2 runs (10 atoms): 10 s (50 k-points) and 20 s (5×5×5 k-mesh) on 4 vCPUs (Intel Xeon).", "r²SCAN single point with band energies, 2 runs (10 atoms, 50 k-points): 14 s (bands at 22 k-points) and 41 s (bands at 42 k-points) on 4 vCPUs (Intel Xeon).", "Together these used 82 vCPU-minutes."]}}